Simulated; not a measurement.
{"material": "AlN with Ca on 33.3% of the cation sites and Ta on 16.7% of the cation sites, stress-free", "series": ["AlN with 16 X on cation sites and 8 Ta on cation sites, in a cell of 48 formula units, stress-free: the element X changes", "AlN with 16 Ca on cation sites and 8 X on cation sites, in a cell of 48 formula units, stress-free: the element X changes", "AlN with 2n Ca on cation sites and n Ta on cation sites, in a cell of 48 formula units, stress-free: the number n changes"], "method": "Plane-wave PAW DFT in our DFT code, with static nuclei, in a neutral periodic cell of 48 formula units, Al24Ca16Ta8N48. Structures were searched with the learned potential PET-MAD, which also proposed the steps, and relaxed on r²SCAN+rVV10's forces at the k-point (¼, ¼, ¼). Values in r²SCAN, PBEsol and LDA are each relaxed again in that functional, on its own lattice, and HSE06's are single points on the r²SCAN+rVV10 structures. Energies, gaps and charges are taken on four k-points that include Γ, after a search for lower electronic states, which also tries spin in the main method, and in the others if the gap is narrow. A gap is between the last filled and the first empty level there, a defect's included. The smooth cutoff is centred at 570 eV, or 510 eV in HSE06. The cell's size and c/a are free, and it keeps its hexagonal shape. The cations are in one fixed quasi-random arrangement. Coordinations are Hoppe's effective ones, with their weighted bond lengths. The dopants' and vacancies' sites aren't searched again in the reversed state, so it can differ in energy.", "known_errors": ["The checks against measurements give mean differences, for r²SCAN+rVV10 unless another method is named. Our marks were set beforehand. A value's is in brackets, and changes between compositions or stresses have to be within 50% of their size, with 80% going the right way.", "The polarisation, against the remanent one of AlScN, AlBN, AlYN, AlGdN, GaScN and ZnMgO films: 7% off on 15 values (mark 10%); the changes are 37% off; 6 of 6 go the right way. This met our marks.", "The steepest slope of a uniform reversal's energy against its polarisation, in stress-free cells, against alloy films' coercive fields: 4.0 times as large on 9 values (mark 50%). This missed our marks. In clamped AlScN it's 6 times. Films switch by nuclei and moving walls.", "That slope's relative changes, against those of coercive fields: the changes are 39% off; 12 of 14 go the right way. This met our marks.", "Barriers have no measured values. Other dopants weren't checked, nor the effects of vacancies.", "VASP's r²SCAN+rVV10 differs by 1% on 6 barriers (of 228 meV per formula unit on average).", "In undoped crystals, on 24 barriers (of 409 meV per formula unit on average), the differences from the RPA are 3% for r²SCAN+rVV10, 4% for r²SCAN, 8% for PBEsol, 4% for LDA and 2% for HSE06.", "The free path is searched twice, the second time harder, and the lower sound one is kept. ", "Our DFT code warns that the Berry phases' mesh is coarse, but 2×2×4 k-points changed 7 polarisations by 0.2% at most.", "Another quasi-random arrangement of the dopants changed 12 uniform barriers by 4% on average, and 19 meV per formula unit at most."], "starting_state": {"r²SCAN+rVV10": {"a_A": 3.422, "c_A": 5.104, "c_over_a": 1.491, "mean_u": 0.3973, "least_and_most_buckling_of_a_column_A": [0.13, 0.91], "volume_per_cation_site_A3": 25.88, "by_element": {"Al": {"coordination": 3.7, "bond_A": 1.907, "bader_charge_e": 2.48}, "Ta": {"coordination": 4.0, "bond_A": 1.967, "bader_charge_e": 2.45}, "Ca": {"coordination": 4.1, "bond_A": 2.313, "bader_charge_e": 1.43}, "N": {"coordination": 3.0, "bond_A": 1.951, "bader_charge_e": -2.12}}}, "gap_eV": {"r²SCAN+rVV10": 1.82, "HSE06": 2.56}}, "uniform_reversal": {"by the layered hexagonal structure": {"motion": "Each buckled layer flattens, and buckles the other way.", "no_band_to_a_reversed_state": "In r²SCAN+rVV10 the reversed state had 2 of its 24 columns turn back. It ended with a mean buckling of 0.38 Å the reversed way, 2 columns flat, and its atoms 0.42 Å rms sideways from their sites."}}, "run_times": ["one route's r²SCAN+rVV10 relaxations and elastic bands in our DFT code, with starts and steps from PET-MAD (96 atoms): 2,481 s on 8 vCPUs (Intel Xeon).", "r²SCAN+rVV10 single points in our DFT code, with a search for lower electronic states and Bader charges (96 atoms): 884 s on 8 vCPUs (Intel Xeon).", "the phases, bands and saddle relaxed again in r²SCAN, in our DFT code, with steps from PET-MAD (96 atoms): 1,724 s on 8 vCPUs (Intel Xeon).", "r²SCAN single points in our DFT code, with a search for lower electronic states (96 atoms): 367 s on 8 vCPUs (Intel Xeon).", "the phases, bands and saddle relaxed again in PBEsol, in our DFT code, with steps from PET-MAD (96 atoms): 231 s on 8 vCPUs (AMD EPYC).", "PBEsol single points in our DFT code, with a search for lower electronic states (96 atoms): 95 s on 8 vCPUs (Intel Xeon).", "the phases, bands and saddle relaxed again in LDA, in our DFT code, with steps from PET-MAD (96 atoms): 301 s on 8 vCPUs (Intel Xeon).", "LDA single points in our DFT code, with a search for lower electronic states (96 atoms): 73 s on 8 vCPUs (AMD EPYC).", "HSE06 single points in our DFT code, with a search for lower electronic states (96 atoms): 2,279 s on 16 vCPUs (Intel Xeon)."]}